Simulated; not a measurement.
{"formula": "Ti2MoGe", "space_group": "P4/mmm", "property": "plasma frequency and Fermi velocity", "method": {"name": "r²SCAN", "program": "The DFT code and BoltzTraP2 26.3.1", "known_error": "In our tests on 28 metals, its plasma frequencies missed the measured ones by 13% in the median and were mostly too high, most of all in the magnets Fe and FeSn, at 1.7 and 2.6 times the measured."}, "notes": ["BoltzTraP2 interpolated the bands from 720 irreducible k-points. The sums over the Fermi surface are at 300 K, without spin–orbit coupling. The plasma frequency is Drude's, unscreened. All electrons are taken to have one mean free path λ, which isn't calculated. Correlations that make electrons heavier are left out."], "structure": {"cell": {"a": 4.254, "c": 3.4}, "sites": [["Ti", "2e", 0, 0.5, 0.5], ["Mo", "1a", 0, 0, 0], ["Ge", "1c", 0.5, 0.5, 0]], "relaxed_in": "r²SCAN", "starting_structure": "a calculated one from the Alexandria database"}, "values": {"plasma_frequency_eV": 3.78, "rms_fermi_velocity_1e5_m_per_s": 4.64, "resistivity_times_mean_free_path_1e-16_ohm_m2": 17.3, "lowest_plasma_frequency_eV": 3.47, "highest_plasma_frequency_eV": 4.32, "resistivity_times_mean_free_path_along_best_axis_1e-16_ohm_m2": 14.8, "resistivity_times_mean_free_path_along_worst_axis_1e-16_ohm_m2": 19.0}, "ground_state": {"method": "r²SCAN", "program": "dft", "energy_above_hull_meV_per_atom": 70, "magnetic_order": "none"}, "notes_on_the_results": {"notes": ["The plasma frequency is 3.47 eV in the ab plane and 4.32 along c, with a root mean square of 3.78. On their own k-mesh, these sums have 0.39 states per eV and atom at the Fermi level.", "The resistivity times λ is 19.0 × 10⁻¹⁶ Ω m² in the ab plane and 14.8 along c, with a harmonic mean of 17.3."]}, "run_times": {"this_property": ["r²SCAN single point with band energies, 5 runs (4 atoms, 686 k-points): from 8 s (bands at 120 k-points) to 21 s (bands at 320 k-points) on 4 vCPUs (Intel Xeon), summing to 75 s.", "BoltzTraP2, band interpolation and Boltzmann transport, 3 runs (4 atoms, 4 bands): from 5 s (120 irreducible k-points) to 7 s (720 irreducible k-points) on 4 vCPUs (AMD EPYC), summing to 17 s.", "Together these used 6.1 vCPU-minutes."]}}